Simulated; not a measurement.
{"formula": "YAgSe2", "space_group": "R-3m", "property": "refractive index and optical absorption", "method": {"name": "r²SCAN+rVV10 by independent particles, moved to HSE06's gap, without excitons, local fields, phonons or spin–orbit coupling", "program": "dft", "known_error": "In our tests on 54 crystals with direct gaps over 1.2 eV, it missed the refractive index measured below the gap by 3% on average, while Abbe numbers were about a quarter too high, and absorption near the edge was often only half the measured."}, "notes": ["The onsets share the error of HSE06's gap. In our tests on 80 compounds of Cu or Ag, HSE06 missed the measured gap by 0.35 eV on average, and was usually too narrow.", "The remaining notes are on the crystal's structure and ground state.", "r²SCAN+rVV10 puts Cu's and Ag's filled d levels too high, so such a compound's gap is typically 0.6 to 1.1 eV too narrow, and can close."], "caution": "Some of these results are doubtful; see the notes after them.", "structure": {"cell": {"a": 4.178, "c": 23.793}, "sites": [["Ag", "3a", 0, 0, 0], ["Y", "3b", 0, 0, 0.5], ["Se", "6c", 0, 0, 0.103]], "relaxed_in": "r²SCAN+rVV10", "starting_structure": "a calculated one from the Alexandria database"}, "values": {"refractive_index_at_long_wavelengths": 2.37, "electronic_permittivity": 5.59, "refractive_index_at_589_nm": 2.53, "refractive_index_at_589_nm_by_polarisation": {"across c": 2.46, "along c": 2.68}, "birefringence_at_long_wavelengths": 0.189, "birefringence_at_589_nm": 0.216, "abbe_number": null, "onset_of_direct_absorption_at_1_per_μm_eV": 3.37, "onset_above_band_gap_eV": 0.92, "onset_of_direct_absorption_at_10_per_μm_eV": 3.55, "direct_absorption_at_589_nm_per_μm": 0, "efficiency_of_an_ideal_solar_cell_0.5_μm_thick_by_direct_absorption_percent": 2.4}, "ground_state": {"method": "r²SCAN+rVV10", "program": "dft", "energy_above_hull_meV_per_atom": 122, "magnetic_order": "none"}, "notes_on_the_results": {"notes": ["Every transition is moved up by 0.58 eV, which makes the least direct gap 2.86 eV, as in HSE06. The band gap in HSE06 is 2.46 eV, and without phonons nothing is absorbed between the two.", "The transition across r²SCAN+rVV10's least direct gap, at Γ, is weak: its Kane energy 2|p|²/m is 0.54 eV, as a mean over polarisations (0.81 across c and 0.00 along c). That is summed over the 2 transitions within about 0.03 eV of the lowest. The first transition at that point whose mean Kane energy is 1 eV or more lies 1.01 eV higher.", "Direct absorption that is under 1 per μm, but can still matter in a thick piece, begins at the least direct gap of 2.86 eV.", "Some polarisation reaches 1 per μm at 3.36 eV, and at 3.57 eV all of them do, a spread of 0.21 eV. By axis, it is first reached at 3.36 eV across c and 3.57 eV along c.", "Up to 10 eV, the mean ε₂, smoothed by 0.1 eV, has peaks of 8.3 at 3.9 eV, 7.7 at 6.0 eV, 7.4 at 6.6 eV and 7.3 at 7.2 eV.", "The mean index rises by 0.1537 from 656 to 486 nm, for an Abbe number of 10.0, which doesn't count, since with phonons the crystal would absorb some of that light across its indirect gap.", "Sunlight (AM1.5G) offers 6.8 mA/cm² above the band gap of 2.46 eV, of which a film 500 nm thick on a mirror, with no reflection at its front, absorbs 1.2 by direct transitions. With only the radiative loss of a perfect absorber with that gap, a film's efficiency would be 2.4%. With so indirect a gap a real film also absorbs with a phonon's help, as silicon does, and could be far more efficient.", "Spin–orbit coupling, which is left out, narrows the least direct gap by 0.16 eV, and may move the onsets by as much.", "The remaining notes are on the crystal's structure and ground state.", "The crystal lies 122 meV per atom above another structure of this formula, one built by analogy with a form of YAgTe₂, in space group P-42_1m.", "Another structure of this formula, one from the Materials Project in space group P2_12_12_1, lies 109 meV per atom below the crystal."]}, "run_times": {"this_property": ["HSE06 single point with band energies (4 atoms, 100 k-points, bands at 3 k-points): 22 s on 16 vCPUs (Intel Xeon).", "r²SCAN+rVV10 single point with independent-particle optics (4 atoms, 196 k-points, 58 bands, k·p interpolation between the k-points): 34 s on 4 vCPUs (Intel Xeon).", "r²SCAN+rVV10 single point with independent-particle optics (4 atoms, 196 k-points, 1 k-point for the optics, 14 empty bands): 17 s on 4 vCPUs (Intel Xeon).", "Together these used 9.3 vCPU-minutes."]}}